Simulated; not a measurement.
{"material": "amorphous Hf₀.₉Ga₀.₁O₁.₄₂N₀.₃₅ on GaP", "family": "amorphous insulators on silicon, germanium and other cubic channels", "design": {"channel": "GaP", "host": "Hf", "guest": "Ga", "share": 0.1, "nitrogen": 0.2}, "what": "one periodic stack of amorphous Hf₀.₉Ga₀.₁O₁.₄₂N₀.₃₅ and GaP(001), with two interfaces", "formula": "Ga52Hf39N18O69P40", "method": "A stack is periodic, with two abrupt interfaces on GaP(001), and has no native oxide, interlayer, hydrogen or fixed charge. Both of the channel's faces end in Ga. The insulator has just enough extra anions to take the electrons of the faces' cut bonds. The insulator was melted and quenched between the faces by the learned potential PET-MAD, with every mass set to 25 u, under restraints that keep the channel whole, its back bonds free of anions, the anions apart and the film unpolarised. Then r²SCAN relaxed it for up to about eight steps at one k-point, with the channel's inner planes held, and lined up the two sides by the potentials at their atoms. The insulator's edges are medians over 6 cells of the glass alone, which PET-MAD quenched and r²SCAN relaxed. They are from PBE0 with 1/ε∞ of exact exchange, in one snapshot of PET-MAD's zero-point and 300 K vibrations. The channel's edges are HSE06's at r²SCAN's lattice, with the valence edge raised as spin–orbit coupling raises r²SCAN's. The code is our DFT code, but for the channel's lattice and spin–orbit shift and the glass's ε∞, which are VASP's.", "check_against_measurements": {"summary": "This method failed its check, against internal photoemission from one group on 12 channels and photoemission from seven groups on silicon. Between channels, a change in the insulator's conduction edge over the channel's valence edge was 0.68 eV off (root mean square), where 0.5 was allowed and predicting no change gives 0.70. A change of insulator was 0.69 eV off for electrons, against 0.64, and 0.87 for holes, against 0.92. Without silica, both were about twice as far off as predicting no change. Against internal photoemission, the conduction edges of insulators other than silica lay 0.5 eV too low on silicon, on average, and 0.5 eV too high on germanium. Barriers for holes were 0.7 eV too high on average, and Al₂O₃'s and HfO₂'s on silicon 0.9 to 2.3 eV too high. Nine of the alloy channels weren't compared, SiGe among them. The channel's gap, which the barrier for electrons subtracts, is unchecked, as are the density, the permittivity and the bonds.", "properties": {}}, "caveats": ["The potential feels no long-range field, and it sets where the ions near the interface end up, and so the interface's dipole. Melting eight pairs again in r²SCAN moved their mean barriers by up to 0.7 eV, and the standard errors leave that out.", "A stack has a gap if r²SCAN gives it over 0.3 eV at its one k-point. The others are averaged in, and the mean is unsound if they are the majority.", "By our own rule, a cell is partly crystallised if its cations' strongest Bragg peak is over half a perfect crystal's. Glassy ones have 0.15 to 0.4 of it, and some lie between.", "The hybrid's gaps of these glasses can miss those of real films by about 2 eV either way. Silica's is 9.9 eV against a measured 8.9 (Afanas'ev and Stesmans, 2000)."], "this_stack": {"electron_barrier_ev": 0.709, "hole_barrier_ev": 1.803, "r2scan_gap_at_one_k_point_ev": 2.216}, "mean_of_all_stacks": {"electron_barrier_ev": 0.871, "hole_barrier_ev": 1.639, "percent_with_a_gap": 100.0}, "partly_crystallised": false, "strongest_bragg_peak_of_the_cations": 0.336, "mean_atom_of_the_channel_faces": {"bonds_to_insulator_anions": 2.062, "bonds_to_insulator_cations": 0.25, "bonds_along_the_face": 0.0, "share_with_under_four_bonds": 0.0}, "largest_force_left_ev_angstrom": 0.076, "quench_ps": 14.1, "structure_from_learned_potential": {"lattice_angstrom": [[10.9, 0.0, 0.0], [0.0, 10.9, 0.0], [0.0, 0.0, 29.74]], "sites_fractional": [["Ga", 0.986, 0.9895, 0.4573], ["Ga", 0.265, 0.2525, 0.4625], ["Ga", 0.0462, 0.5508, 0.4627], ["Ga", 0.2606, 0.7516, 0.4555], ["Ga", 0.5087, 0.9928, 0.4568], ["Ga", 0.7182, 0.2037, 0.4601], ["Ga", 0.4799, 0.4918, 0.4573], ["Ga", 0.7681, 0.7732, 0.4504], ["P", 0.1208, 0.3729, 0.4191], ["P", 0.3789, 0.1236, 0.4144], ["P", 0.1293, 0.8792, 0.4137], ["P", 0.3754, 0.6235, 0.4076], ["P", 0.6227, 0.3679, 0.418], ["P", 0.8715, 0.1256, 0.4117], ["P", 0.624, 0.8741, 0.4063], ["P", 0.8835, 0.6228, 0.414], ["Ga", 0.9987, 0.254, 0.3685], ["Ga", 0.2516, 0.002, 0.3673], ["Ga", 0.0027, 0.7529, 0.3669], ["Ga", 0.2445, 0.4934, 0.3674], ["Ga", 0.5004, 0.2507, 0.3672], ["Ga", 0.7515, 0.0029, 0.3646], ["Ga", 0.4985, 0.7478, 0.3638], ["Ga", 0.7507, 0.4965, 0.369], ["P", 0.125, 0.125, 0.3207], ["P", 0.375, 0.375, 0.3207], ["P", 0.125, 0.625, 0.3207], ["P", 0.375, 0.875, 0.3207], ["P", 0.625, 0.125, 0.3207], ["P", 0.875, 0.375, 0.3207], ["P", 0.625, 0.625, 0.3207], ["P", 0.875, 0.875, 0.3207], ["Ga", 0.0, 0.0, 0.2749], ["Ga", 0.25, 0.25, 0.2749], ["Ga", 0.0, 0.5, 0.2749], ["Ga", 0.25, 0.75, 0.2749], ["Ga", 0.5, 0.0, 0.2749], ["Ga", 0.75, 0.25, 0.2749], ["Ga", 0.5, 0.5, 0.2749], ["Ga", 0.75, 0.75, 0.2749], ["P", 0.125, 0.375, 0.2291], ["P", 0.375, 0.125, 0.2291], ["P", 0.125, 0.875, 0.2291], ["P", 0.375, 0.625, 0.2291], ["P", 0.625, 0.375, 0.2291], ["P", 0.875, 0.125, 0.2291], ["P", 0.625, 0.875, 0.2291], ["P", 0.875, 0.625, 0.2291], ["Ga", 0.0, 0.25, 0.1833], ["Ga", 0.25, 0.0, 0.1833], ["Ga", 0.0, 0.75, 0.1833], ["Ga", 0.25, 0.5, 0.1833], ["Ga", 0.5, 0.25, 0.1833], ["Ga", 0.75, 0.0, 0.1833], ["Ga", 0.5, 0.75, 0.1833], ["Ga", 0.75, 0.5, 0.1833], ["P", 0.125, 0.125, 0.1374], ["P", 0.375, 0.375, 0.1374], ["P", 0.125, 0.625, 0.1374], ["P", 0.375, 0.875, 0.1374], ["P", 0.625, 0.125, 0.1374], ["P", 0.875, 0.375, 0.1374], ["P", 0.625, 0.625, 0.1374], ["P", 0.875, 0.875, 0.1374], ["Ga", 0.0062, 0.9963, 0.0906], ["Ga", 0.2513, 0.2466, 0.0923], ["Ga", 0.998, 0.508, 0.0936], ["Ga", 0.2523, 0.7484, 0.0897], ["Ga", 0.5076, 0.9911, 0.088], ["Ga", 0.7571, 0.2388, 0.0909], ["Ga", 0.4988, 0.5006, 0.0921], ["Ga", 0.7521, 0.7521, 0.0898], ["P", 0.1333, 0.3895, 0.0514], ["P", 0.3723, 0.1156, 0.043], ["P", 0.1163, 0.8592, 0.0452], ["P", 0.3897, 0.6307, 0.0419], ["P", 0.6195, 0.3617, 0.051], ["P", 0.8903, 0.124, 0.0415], ["P", 0.6395, 0.8688, 0.0345], ["P", 0.8759, 0.6266, 0.0453], ["Ga", 0.985, 0.3095, 0.0063], ["Ga", 0.2366, 0.9908, 0.0027], ["Ga", 0.9733, 0.7413, 0.9851], ["Ga", 0.2714, 0.4894, 0.0023], ["Ga", 0.4815, 0.2608, 0.0026], ["Ga", 0.801, 0.9711, 0.9904], ["Ga", 0.5505, 0.7001, 0.9894], ["Ga", 0.7506, 0.4826, 0.0087], ["N", 0.1732, 0.6388, 0.495], ["O", 0.7641, 0.725, 0.871], ["N", 0.6354, 0.075, 0.4952], ["Hf", 0.4807, 0.976, 0.6383], ["O", 0.3951, 0.415, 0.8834], ["O", 0.3103, 0.6982, 0.5605], ["O", 0.3964, 0.8599, 0.4816], ["O", 0.4614, 0.8126, 0.6747], ["Hf", 0.9727, 0.1411, 0.928], ["O", 0.561, 0.626, 0.7251], ["O", 0.5063, 0.828, 0.8403], ["O", 0.7366, 0.4774, 0.5852], ["Hf", 0.3141, 0.5176, 0.8352], ["O", 0.7527, 0.0174, 0.8488], ["Hf", 0.1144, 0.5719, 0.7413], ["Hf", 0.611, 0.2436, 0.694], ["O", 0.2684, 0.174, 0.5176], ["O", 0.9341, 0.6064, 0.9429], ["N", 0.7604, 0.6762, 0.6706], ["O", 0.0782, 0.2758, 0.9533], ["O", 0.3288, 0.5716, 0.6812], ["N", 0.9132, 0.5315, 0.8581], ["O", 0.0244, 0.0929, 0.5033], ["O", 0.319, 0.1701, 0.7908], ["O", 0.4777, 0.8325, 0.5902], ["Hf", 0.9766, 0.3592, 0.8391], ["O", 0.3795, 0.4955, 0.6025], ["Hf", 0.4795, 0.7563, 0.5284], ["O", 0.7931, 0.0899, 0.9402], ["O", 0.7615, 0.8325, 0.585], ["O", 0.0676, 0.6527, 0.8002], ["Hf", 0.9202, 0.2353, 0.7476], ["O", 0.6141, 0.1035, 0.7559], ["O", 0.1846, 0.5064, 0.9481], ["O", 0.3432, 0.396, 0.4821], ["O", 0.0832, 0.2278, 0.7086], ["N", 0.8117, 0.0655, 0.5784], ["Hf", 0.7296, 0.5246, 0.7155], ["Hf", 0.3576, 0.1685, 0.5728], ["N", 0.4797, 0.5771, 0.5121], ["Hf", 0.1843, 0.7918, 0.8158], ["O", 0.1584, 0.5115, 0.581], ["O", 0.9424, 0.6503, 0.6037], ["Ga", 0.8169, 0.9492, 0.6306], ["O", 0.4879, 0.7386, 0.9342], ["O", 0.7302, 0.55, 0.7834], ["O", 0.2921, 0.3267, 0.6985], ["Hf", 0.2245, 0.4501, 0.6419], ["O", 0.5851, 0.26, 0.9433], ["Hf", 0.8789, 0.6532, 0.8059], ["O", 0.0198, 0.0185, 0.8782], ["N", 0.2649, 0.4741, 0.769], ["Hf", 0.6416, 0.4032, 0.8155], ["O", 0.0855, 0.7576, 0.7208], ["Hf", 0.2311, 0.1558, 0.6678], ["O", 0.6675, 0.9445, 0.6623], ["O", 0.9846, 0.3001, 0.5726], ["Hf", 0.4327, 0.4822, 0.731], ["Hf", 0.1708, 0.0879, 0.8316], ["O", 0.223, 0.1738, 0.8871], ["O", 0.2494, 0.6668, 0.8663], ["Hf", 0.5075, 0.7205, 0.7884], ["O", 0.8973, 0.2546, 0.8845], ["Hf", 0.7496, 0.662, 0.6034], ["Hf", 0.991, 0.1217, 0.566], ["Hf", 0.1358, 0.8965, 0.9203], ["O", 0.3269, 0.7318, 0.7796], ["Ga", 0.6297, 0.7892, 0.6938], ["O", 0.566, 0.6233, 0.6106], ["O", 0.6417, 0.8348, 0.7544], ["Hf", 0.7468, 0.9778, 0.7799], ["Hf", 0.8664, 0.881, 0.8782], ["O", 0.6534, 0.7818, 0.506], ["Hf", 0.7837, 0.5771, 0.9081], ["O", 0.5431, 0.0174, 0.9088], ["O", 0.1208, 0.9447, 0.7868], ["O", 0.0733, 0.8749, 0.5684], ["O", 0.5766, 0.2303, 0.8405], ["O", 0.0335, 0.7834, 0.8709], ["Hf", 0.4337, 0.8765, 0.8997], ["N", 0.6452, 0.561, 0.9637], ["O", 0.2575, 0.2785, 0.6137], ["Hf", 0.1901, 0.3007, 0.7599], ["O", 0.8617, 0.837, 0.8049], ["O", 0.7823, 0.3362, 0.7111], ["Hf", 0.3865, 0.692, 0.6274], ["O", 0.499, 0.3003, 0.5644], ["N", 0.1495, 0.4288, 0.8636], ["N", 0.0599, 0.2082, 0.8013], ["O", 0.2552, 0.9165, 0.8632], ["O", 0.5315, 0.3263, 0.7578], ["Hf", 0.6574, 0.1824, 0.5638], ["Ga", 0.0317, 0.944, 0.7276], ["Hf", 0.9629, 0.6978, 0.6729], ["O", 0.6623, 0.4469, 0.88], ["O", 0.7611, 0.2893, 0.516], ["N", 0.304, 0.0253, 0.6182], ["O", 0.1746, 0.9945, 0.6959], ["Hf", 0.5601, 0.4312, 0.6108], ["O", 0.0808, 0.103, 0.6233], ["Hf", 0.085, 0.5969, 0.9002], ["O", 0.1903, 0.7375, 0.6292], ["Hf", 0.8705, 0.4109, 0.5466], ["O", 0.6618, 0.2548, 0.6268], ["N", 0.8734, 0.8791, 0.482], ["Hf", 0.5275, 0.4295, 0.9313], ["Hf", 0.7522, 0.9323, 0.5262], ["O", 0.0794, 0.5298, 0.675], ["O", 0.9501, 0.5415, 0.5148], ["O", 0.4609, 0.138, 0.6761], ["N", 0.4913, 0.5359, 0.805], ["Hf", 0.6607, 0.1402, 0.8952], ["O", 0.3058, 0.9232, 0.9495], ["N", 0.3776, 0.373, 0.972], ["Hf", 0.1364, 0.9192, 0.6307], ["O", 0.853, 0.377, 0.9787], ["O", 0.5245, 0.066, 0.5798], ["Ga", 0.4902, 0.1776, 0.7894], ["O", 0.03, 0.4138, 0.7643], ["Hf", 0.233, 0.3378, 0.9175], ["Hf", 0.3101, 0.5177, 0.5335], ["O", 0.9054, 0.6057, 0.7338], ["N", 0.8883, 0.0491, 0.7439], ["O", 0.1243, 0.737, 0.9508], ["N", 0.9559, 0.8868, 0.6612], ["N", 0.5642, 0.4221, 0.6792], ["O", 0.1013, 0.0345, 0.964], ["N", 0.8919, 0.8682, 0.9499], ["Hf", 0.1031, 0.6919, 0.5646], ["O", 0.8128, 0.3162, 0.8]]}, "structure_after_r2scan": {"lattice_angstrom": [[10.9, 0.0, 0.0], [0.0, 10.9, 0.0], [0.0, 0.0, 29.74]], "sites_fractional": [["Ga", 0.9842, 0.9937, 0.4599], ["Ga", 0.2637, 0.2553, 0.4617], ["Ga", 0.044, 0.5531, 0.4626], ["Ga", 0.2593, 0.753, 0.4556], ["Ga", 0.5089, 0.9957, 0.4578], ["Ga", 0.7194, 0.2078, 0.4609], ["Ga", 0.4785, 0.493, 0.4587], ["Ga", 0.7697, 0.7752, 0.4515], ["P", 0.1187, 0.3744, 0.4192], ["P", 0.3789, 0.1251, 0.4146], ["P", 0.1277, 0.883, 0.4151], ["P", 0.3757, 0.6246, 0.4082], ["P", 0.6214, 0.3694, 0.4185], ["P", 0.8709, 0.1261, 0.4123], ["P", 0.6237, 0.8743, 0.4077], ["P", 0.8825, 0.6249, 0.4142], ["Ga", 0.9982, 0.2535, 0.3684], ["Ga", 0.2518, 0.0021, 0.3673], ["Ga", 0.0034, 0.755, 0.3672], ["Ga", 0.245, 0.4945, 0.3676], ["Ga", 0.5006, 0.2511, 0.3673], ["Ga", 0.7513, 0.0024, 0.365], ["Ga", 0.499, 0.7483, 0.3641], ["Ga", 0.7504, 0.4963, 0.369], ["P", 0.125, 0.125, 0.3207], ["P", 0.375, 0.375, 0.3207], ["P", 0.125, 0.625, 0.3207], ["P", 0.375, 0.875, 0.3207], ["P", 0.625, 0.125, 0.3207], ["P", 0.875, 0.375, 0.3207], ["P", 0.625, 0.625, 0.3207], ["P", 0.875, 0.875, 0.3207], ["Ga", 0.0, 0.0, 0.2749], ["Ga", 0.25, 0.25, 0.2749], ["Ga", 0.0, 0.5, 0.2749], ["Ga", 0.25, 0.75, 0.2749], ["Ga", 0.5, 0.0, 0.2749], ["Ga", 0.75, 0.25, 0.2749], ["Ga", 0.5, 0.5, 0.2749], ["Ga", 0.75, 0.75, 0.2749], ["P", 0.125, 0.375, 0.2291], ["P", 0.375, 0.125, 0.2291], ["P", 0.125, 0.875, 0.2291], ["P", 0.375, 0.625, 0.2291], ["P", 0.625, 0.375, 0.2291], ["P", 0.875, 0.125, 0.2291], ["P", 0.625, 0.875, 0.2291], ["P", 0.875, 0.625, 0.2291], ["Ga", 0.0, 0.25, 0.1833], ["Ga", 0.25, 0.0, 0.1833], ["Ga", 0.0, 0.75, 0.1833], ["Ga", 0.25, 0.5, 0.1833], ["Ga", 0.5, 0.25, 0.1833], ["Ga", 0.75, 0.0, 0.1833], ["Ga", 0.5, 0.75, 0.1833], ["Ga", 0.75, 0.5, 0.1833], ["P", 0.125, 0.125, 0.1374], ["P", 0.375, 0.375, 0.1374], ["P", 0.125, 0.625, 0.1374], ["P", 0.375, 0.875, 0.1374], ["P", 0.625, 0.125, 0.1374], ["P", 0.875, 0.375, 0.1374], ["P", 0.625, 0.625, 0.1374], ["P", 0.875, 0.875, 0.1374], ["Ga", 0.0039, 0.9968, 0.0905], ["Ga", 0.2507, 0.2472, 0.0922], ["Ga", 0.9969, 0.5079, 0.0938], ["Ga", 0.2509, 0.7499, 0.0899], ["Ga", 0.5059, 0.991, 0.0872], ["Ga", 0.7545, 0.2394, 0.0909], ["Ga", 0.4966, 0.5019, 0.0919], ["Ga", 0.7497, 0.7539, 0.0896], ["P", 0.1309, 0.3889, 0.052], ["P", 0.367, 0.1143, 0.0423], ["P", 0.111, 0.8567, 0.0455], ["P", 0.386, 0.6313, 0.0417], ["P", 0.6155, 0.3617, 0.0512], ["P", 0.8853, 0.1232, 0.0416], ["P", 0.6381, 0.8708, 0.0342], ["P", 0.8712, 0.6238, 0.0458], ["Ga", 0.9792, 0.3049, 0.0087], ["Ga", 0.226, 0.9901, 0.0023], ["Ga", 0.9651, 0.7351, 0.9852], ["Ga", 0.2662, 0.4894, 0.0025], ["Ga", 0.4775, 0.2611, 0.003], ["Ga", 0.8031, 0.9732, 0.9881], ["Ga", 0.547, 0.7018, 0.9899], ["Ga", 0.7454, 0.4813, 0.0079], ["N", 0.1728, 0.6384, 0.4947], ["O", 0.7583, 0.7295, 0.8691], ["N", 0.6348, 0.0799, 0.4963], ["Hf", 0.4739, 0.9772, 0.6379], ["O", 0.3858, 0.4173, 0.884], ["O", 0.307, 0.6974, 0.5604], ["O", 0.3958, 0.8606, 0.4818], ["O", 0.4536, 0.8147, 0.6754], ["Hf", 0.9857, 0.1526, 0.9232], ["O", 0.5525, 0.627, 0.7253], ["O", 0.4943, 0.8285, 0.8406], ["O", 0.726, 0.4823, 0.5852], ["Hf", 0.3051, 0.5217, 0.8356], ["O", 0.7411, 0.0228, 0.8466], ["Hf", 0.1103, 0.5765, 0.7407], ["Hf", 0.6007, 0.2475, 0.6937], ["O", 0.2635, 0.1753, 0.5166], ["O", 0.9251, 0.6005, 0.9431], ["N", 0.7505, 0.6816, 0.6705], ["O", 0.0783, 0.28, 0.9575], ["O", 0.3152, 0.5743, 0.6821], ["N", 0.9051, 0.5365, 0.8573], ["O", 0.0098, 0.1013, 0.5064], ["O", 0.3084, 0.175, 0.7933], ["O", 0.4688, 0.8366, 0.5909], ["Hf", 0.9665, 0.3638, 0.8372], ["O", 0.3704, 0.4972, 0.6041], ["Hf", 0.4749, 0.7583, 0.5294], ["O", 0.8024, 0.0791, 0.9337], ["O", 0.7561, 0.8392, 0.5868], ["O", 0.0589, 0.6561, 0.7993], ["Hf", 0.9121, 0.2392, 0.7449], ["O", 0.6033, 0.1058, 0.7565], ["O", 0.1768, 0.5077, 0.9482], ["O", 0.3407, 0.3982, 0.4821], ["O", 0.0757, 0.2309, 0.7074], ["N", 0.803, 0.0723, 0.5803], ["Hf", 0.7218, 0.5298, 0.716], ["Hf", 0.3502, 0.1698, 0.5722], ["N", 0.4788, 0.577, 0.5141], ["Hf", 0.1746, 0.7952, 0.8154], ["O", 0.1526, 0.5115, 0.5806], ["O", 0.9301, 0.6478, 0.6035], ["Ga", 0.8099, 0.9561, 0.6321], ["O", 0.4859, 0.7504, 0.9357], ["O", 0.7208, 0.5559, 0.7839], ["O", 0.2847, 0.3297, 0.699], ["Hf", 0.2142, 0.4501, 0.6417], ["O", 0.5837, 0.2601, 0.9436], ["Hf", 0.8699, 0.6605, 0.8061], ["O", 0.0093, 0.0142, 0.8759], ["N", 0.2569, 0.4751, 0.7697], ["Hf", 0.6329, 0.4065, 0.8154], ["O", 0.0788, 0.7584, 0.7196], ["Hf", 0.2297, 0.1549, 0.6681], ["O", 0.6594, 0.9508, 0.6636], ["O", 0.9711, 0.3188, 0.5781], ["Hf", 0.4223, 0.4854, 0.7308], ["Hf", 0.1562, 0.0884, 0.8297], ["O", 0.1724, 0.1803, 0.889], ["O", 0.2396, 0.671, 0.8667], ["Hf", 0.4987, 0.7226, 0.7884], ["O", 0.8893, 0.2632, 0.884], ["Hf", 0.7382, 0.6678, 0.6034], ["Hf", 0.9774, 0.1413, 0.5681], ["Hf", 0.1252, 0.8942, 0.9195], ["O", 0.3168, 0.7314, 0.7796], ["Ga", 0.6214, 0.7933, 0.6937], ["O", 0.5558, 0.6273, 0.6115], ["O", 0.6341, 0.8372, 0.7544], ["Hf", 0.7393, 0.9811, 0.7788], ["Hf", 0.8555, 0.8908, 0.8788], ["O", 0.6513, 0.785, 0.5091], ["Hf", 0.7751, 0.5836, 0.907], ["O", 0.5391, 0.0217, 0.9087], ["O", 0.111, 0.9473, 0.7856], ["O", 0.0655, 0.8674, 0.5672], ["O", 0.5683, 0.2339, 0.8412], ["O", 0.0237, 0.7833, 0.8708], ["Hf", 0.4269, 0.8829, 0.9001], ["N", 0.638, 0.5614, 0.9636], ["O", 0.2501, 0.2784, 0.6137], ["Hf", 0.1815, 0.3041, 0.7591], ["O", 0.8552, 0.8454, 0.8045], ["O", 0.7713, 0.3417, 0.7106], ["Hf", 0.3752, 0.6949, 0.6283], ["O", 0.4896, 0.3038, 0.5642], ["N", 0.1404, 0.4339, 0.8637], ["N", 0.0481, 0.2101, 0.7996], ["O", 0.246, 0.9216, 0.8626], ["O", 0.5218, 0.3301, 0.7582], ["Hf", 0.6494, 0.1875, 0.5633], ["Ga", 0.0209, 0.9469, 0.7245], ["Hf", 0.9552, 0.6981, 0.6724], ["O", 0.6541, 0.4513, 0.8798], ["O", 0.7629, 0.2948, 0.5168], ["N", 0.2965, 0.026, 0.6176], ["O", 0.1665, 0.9966, 0.6949], ["Hf", 0.5504, 0.4349, 0.6108], ["O", 0.0731, 0.1033, 0.6214], ["Hf", 0.0742, 0.5986, 0.8995], ["O", 0.1821, 0.7379, 0.6289], ["Hf", 0.8627, 0.4246, 0.5472], ["O", 0.6512, 0.2581, 0.6271], ["N", 0.8735, 0.8798, 0.4836], ["Hf", 0.5218, 0.428, 0.9312], ["Hf", 0.7508, 0.9361, 0.5273], ["O", 0.07, 0.5301, 0.6751], ["O", 0.9517, 0.555, 0.5169], ["O", 0.447, 0.1408, 0.6763], ["N", 0.4823, 0.5387, 0.8056], ["Hf", 0.6597, 0.1431, 0.8946], ["O", 0.2952, 0.9274, 0.9486], ["N", 0.3719, 0.3721, 0.9723], ["Hf", 0.1292, 0.9205, 0.6276], ["O", 0.8476, 0.3712, 0.981], ["O", 0.5177, 0.0701, 0.58], ["Ga", 0.4815, 0.182, 0.7898], ["O", 0.0238, 0.4172, 0.7634], ["Hf", 0.2244, 0.3447, 0.9181], ["Hf", 0.3069, 0.5182, 0.534], ["O", 0.8958, 0.6102, 0.7334], ["N", 0.8788, 0.0544, 0.7415], ["O", 0.1159, 0.7364, 0.9511], ["N", 0.9495, 0.8893, 0.6615], ["N", 0.5508, 0.4238, 0.6791], ["O", 0.0858, 0.03, 0.9641], ["N", 0.8808, 0.8569, 0.9498], ["Hf", 0.0918, 0.6867, 0.5625], ["O", 0.8039, 0.3217, 0.7988]]}, "definitions": "The barrier for holes is the channel's valence edge less the insulator's, and that for electrons is the insulator's conduction edge less the channel's. By our own rule, the glass's valence edge passes over one filled level for every 20 anions, which in oxides usually puts it 0.2 to 0.7 eV under the highest, and with nitrogen can put it further. Its conduction edge passes over up to as many empty levels that are spread over fewer than ten atoms.", "run_times": ["r²SCAN and HSE06 on the channel's crystal in our DFT code (8 atoms): 15 s on 16 vCPUs (AMD EPYC).", "melt, quench and vibrations of the glass with PET-MAD, 6 runs (108 atoms): 1,229 to 2,431 s each on 4 vCPUs (AMD EPYC, Intel Xeon).", "r²SCAN relaxation of the glass in our DFT code, 6 runs (108 atoms): 190 to 1,023 s each on 16 vCPUs (AMD EPYC, Intel Xeon).", "levels of the glass in our DFT code, once with HSE06 and twice with dielectric-dependent PBE0, 6 runs (108 atoms): 527 to 1,532 s each on 16 vCPUs (AMD EPYC, Intel Xeon).", "melt and quench of the insulator on the channel with PET-MAD, 10 runs (218 atoms): 523 to 1,389 s each on 16 vCPUs (AMD EPYC, Intel Xeon).", "r²SCAN relaxation of the stack in our DFT code, 10 runs (218 atoms): 159 to 808 s each on 16 vCPUs (Intel Xeon)."]}